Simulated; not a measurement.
{"material": "amorphous Si₉₃N₇ at 2.264 g/cm³", "nominal_atomic_percent": {"N": 7.0, "Si": 93.0}, "how_its_cells_were_made": "Learned potentials (NEPs) cooled 6 melts of about 101 atoms (starting temperature 2100 to 2200 K) at 3.6 to 60 K/ps, at the stated density. Of several coolings of each, the amorphous one of lowest energy was annealed by the learned potential PET-MAD. The amorphous ones were 2 from NEP89 and 4 from the NEP fitted to PBEsol. VASP, in r²SCAN+rVV10 without spin, then relaxed each glass's atoms at 0 K. Springs hindered gas molecules from forming while it was hot. The density is an input. So fast a quench leaves far more dangling bonds than a real film has, and the composition may really crystallise or unmix.", "cell": "Number 2 of 6. One cell's values scatter about the glass's.", "atoms_in_the_cell": {"N": 6, "Si": 92}, "structure": {"method": "A learned potential's quench, last relaxed in r²SCAN+rVV10 by our DFT code.", "cubic_cell_side_angstrom": 12.508, "positions_angstrom": {"N": [[3.12, 6.35, 9.64], [1.93, 3.56, 9.97], [0.35, 5.98, 9.98], [12.51, 3.34, 12.1], [2.26, 4.97, 11.95], [2.66, 2.11, 12.43]], "Si": [[11.97, 4.46, 0.9], [4.45, 5.58, 4.05], [10.82, 6.46, 0.66], [9.76, 7.15, 2.66], [2.76, 5.85, 0.85], [8.75, 8.05, 8.0], [6.2, 6.99, 11.48], [2.36, 4.26, 6.8], [2.21, 10.47, 8.68], [11.96, 8.94, 6.11], [1.99, 8.82, 3.17], [1.35, 9.23, 0.9], [11.59, 8.63, 0.26], [7.79, 5.87, 2.96], [3.59, 5.87, 8.01], [1.13, 5.02, 2.34], [3.44, 1.09, 7.27], [7.12, 9.28, 11.4], [7.79, 11.74, 8.85], [5.08, 9.2, 1.41], [4.38, 9.51, 9.1], [4.46, 3.93, 5.75], [0.42, 5.89, 4.35], [1.27, 8.58, 7.6], [4.86, 0.47, 10.74], [7.5, 4.74, 8.23], [7.58, 10.95, 5.26], [0.14, 1.3, 8.34], [11.69, 12.41, 1.37], [11.18, 5.35, 9.96], [10.53, 1.84, 9.23], [8.85, 2.83, 7.77], [9.63, 12.4, 10.22], [11.47, 11.07, 9.67], [3.32, 1.66, 3.18], [3.1, 11.34, 6.73], [7.75, 6.42, 6.57], [5.97, 1.58, 12.5], [10.36, 3.31, 2.08], [12.26, 0.17, 6.38], [7.53, 5.28, 10.51], [7.78, 1.24, 3.31], [9.49, 6.36, 11.26], [10.59, 6.51, 8.01], [7.35, 10.13, 1.06], [4.03, 2.45, 1.1], [4.45, 1.69, 5.22], [9.44, 2.74, 0.03], [1.91, 5.32, 10.3], [3.3, 8.12, 0.13], [1.48, 11.62, 0.96], [12.46, 7.44, 9.08], [1.46, 11.73, 5.09], [6.38, 6.91, 4.6], [4.1, 7.54, 10.49], [4.6, 9.53, 6.71], [9.93, 5.63, 5.98], [0.48, 3.85, 5.48], [1.32, 2.89, 3.46], [6.59, 5.49, 0.92], [2.51, 6.91, 4.46], [8.54, 3.57, 3.55], [1.71, 3.34, 11.7], [3.18, 7.69, 6.57], [9.62, 0.4, 0.05], [9.34, 12.19, 4.18], [8.99, 8.42, 10.31], [4.06, 10.07, 3.26], [11.28, 8.96, 10.48], [11.85, 1.71, 2.88], [5.27, 4.15, 7.96], [7.29, 3.57, 12.13], [8.73, 10.31, 7.24], [5.9, 9.32, 4.74], [10.84, 1.31, 4.98], [11.03, 7.18, 4.7], [2.61, 12.01, 3.04], [1.91, 2.73, 8.43], [7.21, 1.16, 7.6], [7.47, 0.1, 1.17], [2.57, 0.44, 11.72], [9.64, 9.3, 1.69], [4.56, 4.73, 1.78], [11.11, 3.27, 10.99], [0.22, 9.99, 4.22], [1.04, 12.2, 9.86], [5.95, 10.92, 10.1], [10.87, 10.87, 2.94], [9.74, 3.32, 5.61], [5.16, 1.78, 8.67], [11.05, 10.8, 7.29], [6.57, 0.63, 5.32]]}}, "density": {"method": "It's an input.", "g_per_cm3": 2.26}, "pressure": {"method": "The static pressure at that density, in r²SCAN+rVV10 by our DFT code.", "known_error": "It was within 1.5 GPa of VASP's in 19 films. It depends on the quench, and isn't a prediction of a deposited film's stress.", "gpa": -1.5}, "thermal_conductivity": {"method": "Calculated by the harmonic theory of Allen and Feldman, in r²SCAN+rVV10 without spin, by our plane-wave PAW DFT code. That relaxed the cell's atoms again at its volume, to 0.003 eV/Å, and found its force constants by perturbation theory, at 500 eV and the k-point (¼, ¼, ¼). They were interpolated to 4×4×4 wavevectors. The long-ranged forces of the Born charges are left out in this cell, where the filled and empty levels at that k-point, which may be a defect's, lie within 0.5 eV, and the levels there are smeared by 0.05 eV. A mode's diffusivity sums its couplings to the others by the heat flux, and we gave that sum's delta function a Gaussian's standard deviation of 1.2 meV, which is four spacings of the lower half of the modes. The modes have Bose–Einstein statistics, and the structure is frozen at every temperature. Anharmonicity, the long free paths of sound waves, any electrons' heat and a film's interfaces are left out.", "known_error": "It failed its check, and can read far too low. For 17 films of silicon nitride, silicon and carbon at room temperature, it gave a median 0.7 of the measured value, and 0.4 to 1.0 for eight in ten. It told them apart no better than one constant does. Hydrogenated silicon came out at a third of the measured value, and a bulk diamond-like carbon at under a tenth. Three carbon films read 0.8 to 1.5 at room temperature, and 0.4 to 0.9 at 100 K.", "cautions": ["Some of these results are doubtful; see the notes after them."], "at_300_k_w_per_m_k": 0.8, "along_x_y_and_z_at_300_k_w_per_m_k": [0.784, 0.816, 0.801], "by_temperature_w_per_m_k": {"100 K": 0.469, "150 K": 0.627, "200 K": 0.716, "250 K": 0.768, "300 K": 0.8, "400 K": 0.836, "500 K": 0.853, "600 K": 0.863}, "notes_on_the_results": {"cautions": ["In this cell, halving or doubling the Gaussian changes the value at 300 K by 11%.", "In this cell, halving or doubling the Gaussian changes the value at 100 K by 17%."]}}, "run_times": ["r²SCAN+rVV10 relaxation, perturbation theory and Allen–Feldman sums in our DFT code (98 atoms): 1,250 s on 16 vCPUs (AMD EPYC)."]}